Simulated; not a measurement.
{"formula": "TiIr3", "space_group": "Pm-3m", "property": "Bader charges", "method": {"name": "r²SCAN, with Bader's analysis of the density", "program": "our DFT code", "known_error": "In our tests on over 100 crystals, our DFT code's and VASP's mean charges of an element differed by 0.01 e in the median, and by about 0.3 e at most, in perchlorates, where our DFT code's match a calculation with all the electrons."}, "notes": ["A Bader charge is not an oxidation state: in a salt it's usually smaller, and in an alloy it also counts how the atoms share the space.", "Our own script averages the atoms' charges, and gives any maximum of the density on a bond between two like atoms of a non-metal or metalloid to those atoms.", "Electrons between the atoms, as in an electride, count as an atom's unless the density has a maximum there.", "The values leave out spin–orbit coupling."], "caution": "The crystal's structure or ground state is in some doubt; see the notes after the results.", "structure": {"cell": {"a": 3.851}, "sites": [["Ti", "1a", 0, 0, 0], ["Ir", "3c", 0, 0.5, 0.5]], "relaxed_in": "r²SCAN", "starting_structure": "a measured one from the Crystallography Open Database"}, "values": {"mean_charges_e": {"Ti": 1.64, "Ir": -0.55}, "mean_basin_volumes_Å3": {"Ti": 8.3, "Ir": 16.3}}, "ground_state": {"method": "r²SCAN", "program": "our DFT code", "energy_above_hull_meV_per_atom": 0, "magnetic_order": "none"}, "notes_on_the_results": {"notes": ["The remaining notes are on the crystal's structure and ground state.", "Learned potentials relaxed some other structures of this formula and put them higher, and DFT didn't calculate them, so one may still be lower."]}, "run_times": {"this_property": ["Our DFT code, r²SCAN single point with Bader charges (4 atoms, 3,456 k-points): 11 s on 4 vCPUs (Intel Xeon)."]}}